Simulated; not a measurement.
{"formula": "Mg3CdTe4", "space_group": "P-43m", "property": "a dopant's or impurity's charge states, levels and formation energy", "of": {"defect": "Na on Mg's site"}, "series": ["Guests on Mg's site in Mg3CdTe4 (P-43m)", "Na on Mg's site in different crystals"], "results": {"r²SCAN+rVV10": {"method": {"name": "r²SCAN+rVV10 supercell at one k-point, searched from several starting structures in PBEsol, corrected for its size, and set against HSE06's band edges, with the energies of the states that are stable or nearly so from a larger supercell of 96 atoms", "program": "VASP 6.6.1 for the supercells and the alignment of the band edges, and our DFT code for the host's permittivities, gap in HSE06 and competing phases, with our own scripts for the search, the relaxations and the size correction", "known_error": "As it's run here, 23 levels of single acceptors were 0.20 eV from measured ones on average, or 48% of their mean depth, and mostly too deep. It gave no value for 1 more, which may be the harder ones. The tests of the method as it's run here weren't blind: the calculation, and our rules for which values count, were refined after results on those cases had been seen, though nothing was fitted to them. With earlier builds and no larger supercell, a blind test missed our pass mark on 15 acceptors, whose depths were 0.20 eV from measured ones on average (75% of the mean depth), and mostly too large. Localised holes have come out as much as 0.8 eV too deep, which for Zn in Ga₂O₃ was 108% of the measured depth. Formation energies were checked only for 8 interstitial 3d metals in Si, and were 0.43 eV (16%) from measured ones on average, and mostly too low.", "formation_energies": "They are VASP's, all raised by 0.03 eV, which is our DFT code's difference from it on single points at a charge of −1, each with its own elements. That is because VASP's PAW files here are lighter."}, "values": {"host_band_gap_in_HSE06_eV": 2.75, "stable_charges": [0, -1], "further_charges_may_be_stable": true, "transition_levels": [{"charges": "0/-1", "rests_on": "the carrier's orbital in the distorted cell without it, which avoids self-interaction", "above_valence_band_eV": 0.68, "below_conduction_band_eV": 2.08, "kind": "hole localised at the defect"}], "formation_energy_with_fermi_level_at_valence_band_top_eV": {"+1": 1.37, "0": 1.28, "-1": 1.96}, "formation_energy_with_fermi_level_in_mid_gap_eV": 0.58, "growth_for_these_energies": {"favours_the_defect": "most", "chemical_potentials_from_elements_at_0_K_eV": {"Na": -1.67, "Mg": -1.96}, "in_equilibrium_with": ["solid MgTe₂ from the Materials Project", "solid MgTe from the Materials Project", "solid Na₂Mg₂Te₃ (structure by analogy)"]}, "unpaired_electrons": {"0": 1, "-1": 0}, "capture_of_a_carrier": {"charge_before": 0, "captures": "electron", "zero_phonon_line_eV": 2.07, "mean_phonon_energy_meV": 22, "huang_rhys_factor": 16.7, "classical_barrier_to_nonradiative_capture_eV": 1.95, "emission_peak_if_radiative_eV": 1.7, "emission_width_at_300_K_eV": 0.34}}, "bader_charges": {"method": "Bader's partition of r²SCAN+rVV10's density in our DFT code, on VASP's structures and spins, in units of e. They are usually much smaller than formal charges.", "by_the_cell's_charge": {"−1": {"guest": 0.81, "atom_that_it_replaces": 1.6, "nearest_neighbours": [{"element": "Te", "count": 4, "mean_charge": -1.31, "in_the_perfect_crystal": -1.36}]}}}, "second_code": {"method": "Our DFT code repeated the stable states in r²SCAN+rVV10 as single points on VASP's structures and spins, with its own PAW files and its own energies of the elements. It then searched each for a lower electronic state, with the spin free and the atoms held. The structures, the band edges, any change in a larger supercell and any hydrogen-like estimate are taken from the first calculation, so those aren't checked. For a localised carrier only the closed shell at its structure was repeated, since its energy is taken from that.", "levels_above_valence_band": {"(0/−1)": {"VASP_eV": 0.68, "dft_eV": 0.68, "difference_as_percent_of_the_gap": 0.1}}, "formation_energy_from_the_elements_in_mid_gap": {"VASP_eV": 0.85, "dft_eV": 0.88, "difference_as_percent": 3.1}, "search_by_charge": {"−1": "It found no state more than 0.05 eV lower."}}}, "HSE06": {"method": {"name": "HSE06 supercell at one k-point, with the atoms relaxed from where r²SCAN+rVV10 left them after a search in PBEsol, and corrected for its size, with r²SCAN+rVV10's changes of energy in a larger supercell of 96 atoms", "program": "Our DFT code, after the semilocal runs in VASP 6.6.1, with our own scripts for the search, the relaxations and the size correction", "known_error": "As it's run here, 22 levels of single acceptors were 0.12 eV from measured ones on average, or 29% of their mean depth. It gave no value for 2 more, which may be the harder ones. The tests of the method as it's run here weren't blind: the calculation, and our rules for which values count, were refined after results on those cases had been seen, though nothing was fitted to them. It usually binds a localised hole less deeply than the study in r²SCAN does."}, "values": {"host_band_gap_eV": 2.75, "stable_charges": [1, -1], "further_charges_may_be_stable": true, "transition_levels": [{"charges": "+1/-1", "above_valence_band_eV": 0.38, "below_conduction_band_eV": 2.37}]}}, "DD-RSH-CAM": {"method": {"name": "DD-RSH-CAM supercell at one k-point, with the atoms relaxed from where r²SCAN+rVV10 left them after a search in PBEsol, and corrected for its size, with r²SCAN+rVV10's changes of energy in a larger supercell of 96 atoms", "program": "Our DFT code, after the semilocal runs in VASP 6.6.1, with our own scripts for the search, the relaxations and the size correction", "known_error": "As it's run here, 20 levels of single acceptors were 0.53 eV from measured ones on average, or 122% of their mean depth, and mostly too deep. We count that as a miss. It gave no value for 4 more, which may be the harder ones. The tests of the method as it's run here weren't blind: the calculation, and our rules for which values count, were refined after results on those cases had been seen, though nothing was fitted to them. Localised holes have come out over 1 eV too deep, which for Li in MgO is over 150% of the measured depth."}, "values": {"host_band_gap_eV": 3.36, "stable_charges": [1, -1], "further_charges_may_be_stable": true, "transition_levels": [{"charges": "+1/-1", "above_valence_band_eV": 0.65, "below_conduction_band_eV": 2.7}]}}}, "formation_energy_from_the_elements_in_mid_gap": {"about": "The guest comes from its element at 0 K, and any atom that it replaces returns to its own, so no compound limits their chemical potentials. The Fermi level is in the middle of HSE06's gap, and each method has its own lowest charge there. The elements have r²SCAN's structures and magnetic orders in each method, but for weak moments and moves worth under 0.05 eV, and any change that r²SCAN found in a larger supercell is added in each. Unless it's noted otherwise, the r²SCAN and rev-vdW-DF2 values are VASP's, shifted by our DFT code's difference from it on single points in r²SCAN. The HSE06 value comes from the same code and supercells as its levels, with no dispersion forces. The rev-vdW-DF2 value comes from single points in VASP on r²SCAN's structures and spins, at each charge within 0.5 eV of the lowest in r²SCAN. HSE06's and rev-vdW-DF2's formation energies haven't been checked against measurements.", "r²SCAN+rVV10": {"program": "VASP, shifted towards our DFT code", "charge": -1, "energy_eV": 0.88}, "HSE06": {"program": "our DFT code", "charge": -1, "energy_eV": 0.93, "by_charge_with_fermi_level_at_valence_band_top_eV": {"+1": 1.54, "−1": 2.3}}, "rev-vdW-DF2": {"program": "VASP, shifted towards our DFT code", "charge": -1, "energy_eV": 0.94}, "agreement": {"on_the_sign": "they agree", "spread_eV": 0.06, "spread_as_percent_of_the_mean_size": 7}}, "explaining_quantities": {"about": "These are for the first supercell, and the charges that came out stable, except those whose energy is only an estimate. Each functional relaxes from the last one's structure, and stops once it's predicted to gain under 8 meV more (16 in r²SCAN, after its first step), so distances may be a few hundredths of an Å off its own minimum, or still the last one's. One k-point can split bonds that should be equal, by as much as 6% for a soft centre in a narrow gap, and so a splitting of that size doesn't show a real distortion. A guest's move off its site may be false too. Orbitals are Kohn–Sham ones at the supercell's one k-point, which misses the band edges, and count from that functional's own valence-band top with no correction for the cell's charge, so they aren't transition levels. The nearest atoms needn't all be bonded.", "host_band_edges_on_r²SCAN+rVV10's_structure_with_the_mean_potentials_aligned": {"r²SCAN+rVV10": {"valence_band_top_eV": 0.0, "conduction_band_bottom_eV": 2.4}, "HSE06": {"valence_band_top_eV": -0.29, "conduction_band_bottom_eV": 2.46}}, "host_static_permittivity_in_r²SCAN_principal_values": [7.9, 7.9, 7.9], "r²SCAN+rVV10": {"moments_and_shares": "within VASP's atomic spheres", "nearest_atoms_of_the_replaced_atom_Å": {"Te": [2.79, 2.79, 2.78, 2.79]}, "by_charge": {"0": {"nearest_atoms_Å": {"Te": [2.93, 2.94, 2.94, 3.13]}, "guest_off_its_site_Å": 0.12, "largest_move_of_a_host_atom_Å": 0.47, "percent_of_the_trapped_carrier_on_the_guest": 1}, "-1": {"no_atom_moved_in_this_functional": true, "nearest_atoms_Å": {"Te": [2.93, 2.93, 2.94, 2.94]}, "guest_off_its_site_Å": 0.03, "largest_move_of_a_host_atom_Å": 0.17, "the_cell's_moment_μB": 0, "highest_filled_orbital": {"eV": 0.04, "percent_on_the_guest": 1}, "lowest_empty_orbital": {"eV": 3.22, "percent_on_the_guest": 0}}}}, "HSE06": {"moments_and_shares": "Hirshfeld's and Voronoi's, in our DFT code", "nearest_atoms_of_the_replaced_atom_Å": {"Te": [2.79, 2.79, 2.78, 2.79]}, "by_charge": {"+1": {"nearest_atoms_Å": {"Te": [2.84, 2.84, 3.01, 3.07]}, "guest_off_its_site_Å": 0.8, "largest_move_of_a_host_atom_Å": 0.92, "the_cell's_moment_μB": 0, "highest_filled_orbital": {"eV": 0.0, "percent_on_the_guest": 7}, "lowest_empty_orbital": {"eV": 2.15, "percent_on_the_guest": 1}}, "-1": {"no_atom_moved_in_this_functional": true, "nearest_atoms_Å": {"Te": [2.93, 2.93, 2.94, 2.94]}, "guest_off_its_site_Å": 0.03, "largest_move_of_a_host_atom_Å": 0.17, "the_cell's_moment_μB": 0, "highest_filled_orbital": {"eV": 0.01, "percent_on_the_guest": 5}, "lowest_empty_orbital": {"eV": 3.67, "percent_on_the_guest": 0}}}}, "DD-RSH-CAM": {"moments_and_shares": "Hirshfeld's and Voronoi's, in our DFT code", "nearest_atoms_of_the_replaced_atom_Å": {"Te": [2.78, 2.78, 2.78, 2.78]}, "by_charge": {"+1": {"nearest_atoms_Å": {"Te": [2.83, 2.83, 3.01, 3.07]}, "guest_off_its_site_Å": 0.8, "largest_move_of_a_host_atom_Å": 0.92, "the_cell's_moment_μB": 0, "highest_filled_orbital": {"eV": 0.0, "percent_on_the_guest": 7}, "lowest_empty_orbital": {"eV": 2.7, "percent_on_the_guest": 1}}, "-1": {"no_atom_moved_in_this_functional": true, "nearest_atoms_Å": {"Te": [2.93, 2.93, 2.93, 2.94]}, "guest_off_its_site_Å": 0.03, "largest_move_of_a_host_atom_Å": 0.17, "the_cell's_moment_μB": 0, "highest_filled_orbital": {"eV": 0.01, "percent_on_the_guest": 5}, "lowest_empty_orbital": {"eV": 4.29, "percent_on_the_guest": 0}}}}}, "structure": {"host": {"relaxed_in": "r²SCAN+rVV10", "relaxed_by": "our DFT code", "cell": {"a": 6.458}, "sites": [["Mg", "3c", 0, 0.5, 0.5], ["Cd", "1a", 0, 0, 0], ["Te", "4e", 0.2529, 0.2529, 0.2529]], "starting_structure": "an ordered model of a disordered alloy, made by putting other elements into a structure from the Materials Project or the Crystallography Open Database and relaxing it with the learned potential PET-OMat"}, "defect_in_r²SCAN+rVV10": {"supercell_vectors_Å": [[6.458, -6.458, 6.458], [6.458, -6.458, -6.458], [6.458, 12.917, 0.0]], "the_16_nearest_atoms_from_the_guest_by_charge_Å": {"0": [["Te", -1.77, 1.7, -1.61], ["Te", 1.68, 1.71, 1.69], ["Te", -1.77, -1.61, 1.71], ["Te", 1.81, -1.79, -1.82], ["Cd", -0.12, 3.32, -3.16], ["Cd", -0.12, -3.16, 3.33], ["Mg", 3.26, -3.23, 0.16], ["Mg", 3.17, 0.1, 3.34], ["Mg", -3.34, -3.18, 0.11], ["Mg", -3.35, 0.11, -3.17], ["Mg", 3.26, 0.18, -3.26], ["Mg", 3.18, 3.35, 0.1], ["Cd", 0.0, 3.27, 3.27], ["Cd", -0.22, -3.27, -3.29], ["Mg", -3.29, 0.01, 3.3], ["Mg", -3.3, 3.29, 0.01]], "-1": [["Te", -1.73, 1.65, -1.7], ["Te", 1.75, 1.66, 1.67], ["Te", 1.72, -1.68, -1.69], ["Te", -1.73, -1.7, 1.65], ["Cd", 0.03, 3.21, 3.22], ["Mg", -3.25, 3.21, -0.05], ["Mg", -3.24, -0.06, 3.23], ["Cd", -0.03, -3.26, 3.22], ["Mg", 3.25, 3.23, 0.01], ["Mg", 3.24, 0.01, 3.24], ["Cd", -0.05, 3.22, -3.27], ["Mg", 3.24, -3.25, -0.05], ["Mg", -3.24, -3.28, 0.01], ["Mg", 3.24, -0.06, -3.27], ["Mg", -3.24, 0.01, -3.27], ["Cd", 0.05, -3.26, -3.27]]}}}, "notes": {"on all the methods": ["Charges from +3 to −1 were calculated, in a supercell of 48 atoms whose images lie 11.2 Å apart. There, at one mean-value k-point, away from Γ, VASP relaxed 49 defect structures with PBEsol, and then, with r²SCAN+rVV10, the best at each charge that the defect held. A relaxation stops, often at its first step in the second functional, once it is predicted to gain under 4 meV more in the first or 8 meV in the second (16 after its first step), and that gain is counted. One that runs out of steps may have up to 50 meV left. The size correction (after Kumagai and Oba) uses a static permittivity of 7.9. Of the structures in PBEsol, 28 began from random distortions, at charges of +1, 0 and −1. Where PBEsol left other forms near the best there, the lowest few were relaxed in r²SCAN+rVV10 too. Last, four in PBEsol began from the best structure of a nearby charge. That stage found no clearly lower state that is counted.", "Only the nearest neighbours are listed, so longer bonds may be left out.", "Every value leaves out spin–orbit coupling, which in r²SCAN+rVV10 narrows the host's gap by 0.26 eV (11%).", "The host was relaxed with its symmetry kept. On a coarser k-mesh that both codes took, VASP's gap with the supercell's PAW files differs from our DFT code's in HSE06 by −0.081 eV (−3.0%), and in DD-RSH-CAM by −0.085 eV (−2.5%). The conduction-band bottom is set by our DFT code's gap, so depths below it from VASP's cells would change by as much against VASP's own.", "DD-RSH-CAM's share of exact exchange comes from the electronic permittivity in r²SCAN, and wasn't made self-consistent. Fitted to the screening in the random-phase approximation on r²SCAN's bands, its inverse range is 1.11 Å⁻¹.", "The search can still miss a lower structure. In 91 settled defects of a random sample, twelve further random starting structures at each charge that they held lowered the least energy at some Fermi level by over 0.1 eV in 11, in r²SCAN's first supercell. The median of those falls was 0.4 eV (17% of the gap), and the largest 1.9 eV. Counting unstable charges too, 27 of 424 states fell by over 0.1 eV. This record's values include no such further random structures.", "To scale any error here, 0.1 eV is 3.6% of this crystal's gap in HSE06. The tests and other runs of ours that the methods' notes cite mostly used earlier builds of the programs."], "on r²SCAN+rVV10": ["Aligned by the mean electrostatic potential, HSE06's valence-band top lies 0.29 eV below r²SCAN+rVV10's, and its conduction-band bottom 0.06 eV above r²SCAN+rVV10's, whose gap is 2.40 eV with the supercell's settings. Unless it is said below, a deep level stays put while those edges move, so its depth changes by that edge's shift.", "With r²SCAN+rVV10, VASP also relaxed the states that are stable or nearly so in a larger supercell, of 96 atoms whose images lie 15.8 Å apart, and corrected them likewise. That changed their energies by −0.10 eV at +1, −0.01 eV at 0 with the hole trapped and +0.01 eV at −1. One more state was run in that cell, but at a charge of 0 in a form that isn't r²SCAN+rVV10's stable one, a carrier that was held in the first cell didn't stay localised there by our test, which can be too strict, so its energy is less sure. The results include those changes, while the structures and the relaxation that follows a capture are the first cell's. Any other charge takes the change of the nearest one that was repeated without a trapped carrier. Counting from the valence-band top, the first cell alone gave (0/−1) at 0.66 eV.", "At the level (0/−1) the hole is localised on a single Te (one with 1 Cd, 2 Mg and 1 Na neighbours). Its energy is taken from the orbital that it empties, in the distorted cell with that orbital filled, since r²SCAN would spread it out, and moves with the valence-band top from r²SCAN to HSE06. It isn't known whether the defect can turn positive, since no starting structure put a second hole into the first one's distortion.", "At a charge of −1, it has 4 Te at 2.94 Å, where Mg had 4 Te at 2.79 Å. At a charge of 0 the defect has the localised hole. 66% of its orbital is on one Te, with 7% on another Te nearby. The first Te's 2 bonds to Mg, of 2.73 Å, lengthen by 0.11 Å, its bond to Cd, of 2.78 Å, lengthens by 0.12 Å, and its bond to Na, of 2.94 Å, lengthens by 0.19 Å. The Te moves 0.29 Å relative to those neighbours.", "At a charge of +1 it or the atoms near it can rearrange, but the best such structure that was found misses being stable by 0.09 eV where it comes nearest: it has 4 Te at 2.83 to 3.06 Å, where Mg had 4 Te at 2.79 Å, and lies 0.8 Å off the site, and 2 Te atoms have moved 0.8 to 0.9 Å off their sites, and two Te have formed a bond of 2.86 Å.", "These energies put the crystal 1 meV per atom above its competing phases of other formulas, which is within the functional's error, so it is taken as level with them, which narrows the chemical potentials' range or fixes them.", "At a charge of 0 the defect can capture an electron from the conduction-band bottom, which frees 2.07 eV. The atoms then move, by 5.3 amu^½ Å in mass-weighted distance, and give 0.37 eV to phonons, so the emission peaks at 1.70 eV. Of that relaxation, 0.10 eV is the correction for the cell's size, mostly for the ions' polarisation beyond it. The motion and its forces are only those within the cell. By the forces that set off that motion, the phonons' mean energy is 22 meV, and so the Huang–Rhys factor is 17. That makes the band 0.21 eV wide at half its height in the cold, and 0.34 eV at 300 K. The two states' parabolas cross 1.9 eV up, which is the classical barrier to capture without light. Any error in HSE06's gap passes into these energies. Stiff modes rule the phonons' mean energy, so the Huang–Rhys factor is a lower bound. In our tests of an earlier version of this method in GaN, emission peaks were 0.15 to 0.9 eV too low, or 4 to 26% of its gap.", "With the Fermi level less than 0.80 eV below the conduction-band bottom its energy is below zero, so it would form until it had pushed the Fermi level back.", "HSE06 often makes so wide a gap too narrow, by a few tenths of an eV or, in the widest, by over 2 eV, so levels may lie further from one edge or both than is given, and one just inside the true gap may be missed. The edges' error also passes into the formation energies of charged states, and of those with a shallow or localised carrier.", "The chemical potentials rest on energies at 0 K in r²SCAN+rVV10, by our DFT code, of the elements, the host and any competing phases, each relaxed within its symmetry and searched for lower magnetic states in small cells. Those phases were picked from lists of known and predicted crystals by earlier calculations and learned potentials' estimates, so one may have been missed. Unmeasured cells that seem to be only the host with a little of the guest weren't counted.", "The potentials depend on a compound of which our lists have no measured structure. If it isn't really so stable, the defect would usually cost less."], "on HSE06": ["Our DFT code then relaxed the perfect cell and five of the defect's structures in HSE06, on the same lattice but without dispersion forces. The perfect cell's atoms hardly moved. The valence-band top and the gap of 2.75 eV are HSE06's by our DFT code for the crystal's own cell, whose atoms were relaxed likewise, but on a k-mesh and with its symmetry kept. That hardly changed the gap.", "At each structure's end our DFT code searched for a lower electronic state, with the net spin free. The atoms were held in that search, so it can miss a state that is lower only once they have moved. For the states that count it found none more than 0.03 eV lower.", "With r²SCAN+rVV10, VASP also relaxed the states that are stable or nearly so in a larger supercell, of 96 atoms whose images lie 15.8 Å apart, and corrected them likewise. That changed their energies by −0.10 eV at +1, −0.01 eV at 0 and +0.01 eV at −1. One more state was run in that cell, but at a charge of 0 in a form that isn't r²SCAN+rVV10's stable one, a carrier that was held in the first cell didn't stay localised there by our test, which can be too strict, so its energy is less sure. HSE06 wasn't run in that cell, and its energies at those charges are given the same changes. Any other charge takes the change of the nearest one that was repeated without a trapped carrier. Where its own hole is spread and not trapped, that state takes the change of the one without it.", "As the Fermi level rises through the gap, the defect's charge goes from +1 to −1. (+1/−1) lies 0.38 eV above the valence-band top and 2.37 eV below the conduction-band bottom. It takes more than one electron at once, but there the charge 0 lies 0.06 eV higher, so near that a negative U isn't shown.", "Counting from the valence-band top, the study from r²SCAN+rVV10's energies, in the same gap, has (0/−1) at 0.68 eV. That study's energy at a charge of 0 isn't plain r²SCAN's, whose self-interaction tends to spread a carrier. The trapped hole's energy is taken from its orbital, as calculated in the same structure without that carrier.", "At a charge of −1, it has 4 Te at 2.94 Å, where Mg had 4 Te at 2.79 Å. At a charge of +1, it has 4 Te at 2.84 to 3.07 Å, where Mg had 4 Te at 2.79 Å, and lies 0.8 Å off the site, and 2 Te atoms have moved 0.9 Å off their sites, and two Te have formed a bond of 2.80 Å.", "The defect's own relaxation in HSE06 gained 0.02 eV at +1, 0.01 eV at 0 and 0.00 eV at −1. With self-interaction taken out, the study in r²SCAN traps a hole 0.68 eV from the valence-band top, at a charge of 0. Methods can differ by half an eV or more on such a carrier, even on one structure.", "The following capture's numbers are only for information, and aren't settled, since one of its two states isn't counted as stable. At a charge of 0 the defect can capture an electron from the conduction-band bottom, which frees 2.43 eV. The atoms then move, by 5.5 amu^½ Å in mass-weighted distance, and give 0.37 eV to phonons, so the emission peaks at 2.06 eV. Of that relaxation, 0.09 eV is the correction for the cell's size, mostly for the ions' polarisation beyond it. The motion and its forces are only those within the cell. By the forces that set off that motion, the phonons' mean energy is 21 meV, and so the Huang–Rhys factor is 17. That makes the band 0.21 eV wide at half its height in the cold, and 0.33 eV at 300 K. The two states' parabolas cross 2.9 eV up, which is the classical barrier to capture without light. Any error in HSE06's gap passes into these energies. This capture is at the level (0/−1), 0.32 eV above the valence-band top and 2.43 eV below the conduction-band bottom. That isn't among the levels above, since the state at a charge of 0 misses being stable by 0.06 eV where it comes nearest. In that state, with one unpaired electron and 57% of the atoms' spin on one Te, it has 4 Te at 2.94 to 3.17 Å, where Mg had 4 Te at 2.79 Å.", "These further numbers aren't settled. A state at a charge of +2 isn't counted, since a carrier is held only weakly or loosely, and a distortion that wasn't calculated might trap it. If it is counted, then by HSE06's own states, at +2, +1, 0 and −1, the uncounted state at a charge of +2 misses being stable by 0.33 eV. The energy of so spread a hole depends on the cell. At its one k-point, the perfect crystal's highest filled level lies 0.29 eV below the valence-band top, and the hole gains up to 0.08 eV by exchange with itself.", "No starting structure put a second hole into the first one's distortion, so a state with two may lie lower than any here, which would deepen its level or add one.", "HSE06 often makes so wide a gap too narrow, by a few tenths of an eV or, in the widest, by over 2 eV, so levels may lie further from one edge or both than is given, and one just inside the true gap may be missed.", "This Na has no valence electron left to give once the defect's charge is −1, so at +1 the further holes are on the host's atoms."], "on DD-RSH-CAM": ["Our DFT code then relaxed the perfect cell and five of the defect's structures in DD-RSH-CAM, on the same lattice but without dispersion forces. The perfect cell's atoms moved by up to 0.01 Å, which gained 0.00 eV, and the defect's structures were given the same moves beforehand. The valence-band top and the gap of 3.36 eV are DD-RSH-CAM's by our DFT code for the crystal's own cell, whose atoms were relaxed likewise, but on a k-mesh and with its symmetry kept. That narrowed the gap by 0.01 eV. DD-RSH-CAM's share of exact exchange falls from 100% at short range to 18% at long range, which is the inverse of the crystal's electronic permittivity, and is half way between at 0.4 Å.", "At each structure's end our DFT code searched for a lower electronic state, with the net spin free. The atoms were held in that search, so it can miss a state that is lower only once they have moved. For the states that count it found none more than 0.03 eV lower.", "With r²SCAN+rVV10, VASP also relaxed the states that are stable or nearly so in a larger supercell, of 96 atoms whose images lie 15.8 Å apart, and corrected them likewise. That changed their energies by −0.10 eV at +1, −0.01 eV at 0 and +0.01 eV at −1. One more state was run in that cell, but at a charge of 0 in a form that isn't r²SCAN+rVV10's stable one, a carrier that was held in the first cell didn't stay localised there by our test, which can be too strict, so its energy is less sure. DD-RSH-CAM wasn't run in that cell, and its energies at those charges are given the same changes. Any other charge takes the change of the nearest one that was repeated without a trapped carrier. Where its own hole is spread and not trapped, that state takes the change of the one without it.", "As the Fermi level rises through the gap, the defect's charge goes from +1 to −1. (+1/−1) lies 0.65 eV above the valence-band top and 2.70 eV below the conduction-band bottom. It takes more than one electron at once, but there the charge 0 lies 0.07 eV higher, so near that a negative U isn't shown.", "Counting from the valence-band top, the study from r²SCAN+rVV10's energies, in HSE06's gap of 2.8 eV, has (0/−1) at 0.68 eV. That puts (0/−1) 2.07 eV below HSE06's conduction-band bottom. That study's energy at a charge of 0 isn't plain r²SCAN's, whose self-interaction tends to spread a carrier. The trapped hole's energy is taken from its orbital, as calculated in the same structure without that carrier.", "At a charge of −1, it has 4 Te at 2.93 Å, where Mg had 4 Te at 2.78 Å. At a charge of +1, it has 4 Te at 2.83 to 3.07 Å, where Mg had 4 Te at 2.78 Å, and lies 0.8 Å off the site, and 2 Te atoms have moved 0.9 Å off their sites, and two Te have formed a bond of 2.79 Å.", "The defect's own relaxation in DD-RSH-CAM gained 0.02 eV at +1, 0.01 eV at 0 and 0.00 eV at −1. With self-interaction taken out, the study in r²SCAN traps a hole 0.68 eV from the valence-band top, at a charge of 0. Methods can differ by half an eV or more on such a carrier, even on one structure.", "The following capture's numbers are only for information, and aren't settled, since one of its two states isn't counted as stable. At a charge of 0 the defect can capture an electron from the conduction-band bottom, which frees 2.77 eV. The atoms then move, by 5.7 amu^½ Å in mass-weighted distance, and give 0.41 eV to phonons, so the emission peaks at 2.36 eV. Of that relaxation, 0.10 eV is the correction for the cell's size, mostly for the ions' polarisation beyond it. The motion and its forces are only those within the cell. By the forces that set off that motion, the phonons' mean energy is 21 meV, and so the Huang–Rhys factor is 19. That makes the band 0.22 eV wide at half its height in the cold, and 0.35 eV at 300 K. The two states' parabolas cross 3.4 eV up, which is the classical barrier to capture without light. Any error in DD-RSH-CAM's gap passes into these energies. This capture is at the level (0/−1), 0.58 eV above the valence-band top and 2.77 eV below the conduction-band bottom. That isn't among the levels above, since the state at a charge of 0 misses being stable by 0.07 eV where it comes nearest. In that state, with one unpaired electron and 62% of the atoms' spin on one Te, it has 4 Te at 2.94 to 3.19 Å, where Mg had 4 Te at 2.78 Å.", "These further numbers aren't settled. A state at a charge of +2 isn't counted, since a carrier is held only weakly or loosely, and a distortion that wasn't calculated might trap it. If it is counted, then by DD-RSH-CAM's own states, at +2, +1, 0 and −1, the uncounted state at a charge of +2 misses being stable by 0.07 eV.", "No starting structure put a second hole into the first one's distortion, so a state with two may lie lower than any here, which would deepen its level or add one.", "This Na has no valence electron left to give once the defect's charge is −1, so at +1 the further holes are on the host's atoms."]}, "run_times": ["HSE06 single point, with a search for lower states, in our DFT code, 2 runs (48 atoms): 92 to 327 s each on 8 vCPUs (AMD EPYC, Intel Xeon).", "HSE06 relaxation, with a search for lower states, in our DFT code, 6 runs (48 atoms): 180 to 2,078 s each on 8 vCPUs (AMD EPYC, Intel Xeon).", "HSE06 band edges of the host in our DFT code (8 atoms): 6 s on 16 vCPUs (AMD EPYC).", "HSE06 relaxation of the host's own cell in our DFT code (8 atoms): 12 s on 8 vCPUs (Intel Xeon).", "HSE06 band edges of the host in our DFT code (8 atoms): 13 s on 8 vCPUs (Intel Xeon).", "DD-RSH-CAM single point, with a search for lower states, in our DFT code, 2 runs (48 atoms): 150 to 437 s each on 8 vCPUs (AMD EPYC, Intel Xeon).", "DD-RSH-CAM relaxation, with a search for lower states, in our DFT code, 6 runs (48 atoms): 378 to 3,806 s each on 8 vCPUs (Intel Xeon).", "DD-RSH-CAM band edges of the host in our DFT code (8 atoms): 9 s on 16 vCPUs (AMD EPYC).", "DD-RSH-CAM relaxation of the host's own cell in our DFT code (8 atoms): 51 s on 8 vCPUs (Intel Xeon).", "DD-RSH-CAM band edges of the host in our DFT code (8 atoms): 52 s on 8 vCPUs (Intel Xeon).", "HSE06 single point of a reference in our DFT code, 2 runs (1 to 2 atoms): 14 to 17 s each on 8 vCPUs (AMD EPYC).", "r²SCAN+rVV10 single point, with a search for lower states, in our DFT code, 3 runs (48 atoms): 45 to 169 s each on 8 vCPUs (AMD EPYC, Intel Xeon).", "r²SCAN+rVV10 single point of a reference in our DFT code, 2 runs (1 to 2 atoms): 3 to 4 s each on 8 vCPUs (AMD EPYC)."]}